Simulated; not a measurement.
{"formula": "La2CdIrO6", "space_group": "P2_1/c", "property": "magnetic ground state among collinear orders", "method": {"name": "r²SCAN", "program": "The DFT code, and the DFT code for spin–orbit coupling, in r²SCAN's locally collinear form", "known_error": "On insulators without a U in our tests, it told rightly whether a magnet has a net moment or is an antiferromagnet in 124 of 135, missed measured ordered moments by 0.4 μB on average, and gave an order to 9 of 22 that really have none. Its competing phases and elements may have used any of our builds. Put on one zero, their energies agreed within 0.13 meV per atom in nine of ten, but about one magnetic run in fifty ended in another state."}, "notes": ["The moments are spins alone, and a site's is that within a sphere whose radius is about 0.4 of its atom's shortest bond. That holds only a third to three quarters of a 4d or 5d ion's spin.", "A label such as O1 counts that element's sites, in the structure's order.", "The values with spin–orbit coupling rest on a further run, with no atom moved and the spins started along c. All the others leave it out.", "The magnetic orders were compared without spin–orbit coupling, which is strong on Ir, and can change which is lowest."], "caution": "Some of these results are doubtful; see the notes after them.", "structure": {"cell": {"a": 5.641, "b": 5.991, "c": 9.85, "beta": 125}, "sites": [["La", "4e", 0.27, 0.0659, 0.7483], ["Cd", "2a", 0, 0, 0], ["Ir", "2d", 0.5, 0, 0.5], ["O", "4e", 0.1541, 0.0398, 0.2663], ["O", "4e", 0.2561, 0.6852, 0.0553], ["O", "4e", 0.391, 0.2161, 0.0604]], "relaxed_in": "r²SCAN", "starting_structure": "a calculated one from the Alexandria database"}, "values": {"magnetic_order": "antiferromagnetic", "kind_of_order_is_decided_in_this_method": false, "net_moment_μB_per_formula_unit": 0.0, "site_moments_μB": {"Ir": [0.47, -0.47], "O1": [0.06, -0.06], "O3": [0.06, -0.06]}, "with_spin_orbit": {"sizes_of_spin_moments_μB": {"Ir": 0.11}}, "without_it_on_the_same_k_points": {"sizes_of_spin_moments_μB": {"Ir": 0.47}}, "list_of_orders": [{"order": "the ground state's order (spins opposed in all of the Ir–Ir pairs at 5.64 Å, half at 5.76 Å and none at 5.99 Å)", "energy_meV_per_magnetic_atom": -0.5}, {"order": "parallel spins", "energy_meV_per_magnetic_atom": 0}, {"order": "spins opposed in none of the Ir–Ir pairs at 5.64 Å, half at 5.76 Å and none at 5.99 Å", "energy_meV_per_magnetic_atom": 0.2}, {"order": "spins opposed in none of the Ir–Ir pairs at 5.64 Å, half at 5.76 Å and all at 5.99 Å", "energy_meV_per_magnetic_atom": 0.7}]}, "ground_state": {"method": "r²SCAN", "program": "The DFT code, and the DFT code for spin–orbit coupling, in r²SCAN's locally collinear form", "energy_above_hull_meV_per_atom": 26}, "notes_on_the_results": {"notes": ["By their coarse meshes of k-points, the list's energies can be several meV off.", "The magnetic order is undecided, since the lowest states are too close to rank with confidence. One of them has a net moment of 1.0 μB per formula unit, and the values are for another. Spins are opposed in all of the Ir–Ir pairs at 5.64 Å and in half at 5.76 Å. The spins form alternating (100) layers, 4.6 Å apart.", "This is the lowest state found from nine collinear starts. The list's distances and energies, per Ir, are from rougher runs with fewer k-points, on the structure relaxed from parallel spins. With the full k-points, and relaxed only where that promised a gain, this state lies 0.5 meV per Ir below parallel spins. Relaxing this order promised next to no gain, so its structure is the one to which the parallel start relaxed. The gap depends on the order: in r²SCAN and on the same k-points, another state, with a net moment of 1.0 μB per formula unit, has a gap that is 0.13 eV narrower. The list leaves out further states, from +1.6 up.", "Without a U, the gap in r²SCAN of a compound with moments on an open d shell can be several times too narrow.", "The two runs' gaps are 0.45 eV with the coupling and 0.35 eV without it. The gap with the coupling is given as it stands, so its difference from the ground state's own gap includes the change of PAW data. With the coupling, single spins ended up to 61° from their starting order and axis, so its changes include that.", "With spin–orbit coupling, Ir's spin density can point many ways within each atom, and r²SCAN has no unique form for that. The run with it takes the locally collinear form, which follows the spin's direction at each point. The gap and Ir's spin can depend strongly on that choice, and on the code. The projected form, which is the DFT code's default and takes only the spin along one axis, tends to give narrower gaps, and the multicollinear form wider ones. None is known to be the most accurate.", "The integral of the spin density's size, whatever its direction, is 1.01 μB per formula unit with the coupling and 1.03 without it."]}}